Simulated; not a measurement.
{"formula": "AgMgVO4", "space_group": "Pnma", "property": "lattice thermal conductivity", "of": {"temperature_K": 300}, "method": {"name": "harmonic phonons by finite displacements in r²SCAN", "program": "Our DFT code for the forces and phonopy 4.13 for the interpolation, with our own scripts for the force constants and sums", "known_error": "In our tests of r²SCAN, 11 of 136 crystals with a measured structure had an imaginary mode, and in 7 crystals whose lowest mode was at 20i to 73i cm⁻¹, VASP's lay within 9 cm⁻¹ of it."}, "notes": ["Wavevectors q are in the reciprocal axes of the conventional cell.", "The remaining notes are on the crystal's structure and ground state.", "r²SCAN puts Cu's and Ag's filled d levels too high, so such a compound's gap is typically 0.8 to 1.5 eV too narrow, and can close."], "structure": {"cell": {"a": 9.408, "b": 6.705, "c": 5.315}, "sites": [["Ag", "4c", 0.1507, 0.25, 0.4973], ["Mg", "4a", 0, 0, 0], ["V", "4c", 0.3218, 0.25, 0.023], ["O", "4c", 0.1348, 0.25, 0.0584], ["O", "4c", 0.3841, 0.25, 0.7141], ["O", "8d", 0.1144, 0.5516, 0.6833]], "relaxed_in": "r²SCAN", "starting_structure": "a calculated one from the Materials Project"}, "values": {"conductivity_W_per_m_K": null}, "ground_state": {"method": "r²SCAN", "program": "our DFT code", "energy_above_hull_meV_per_atom": 11, "magnetic_order": "none"}, "notes_on_the_results": {"notes": ["No conductivity was calculated, since the Boltzmann equation needs every phonon to be real.", "There are imaginary modes at 2 of the 8 wavevectors that were calculated. The lowest calculated mode is 17i cm⁻¹ at q = (0, 0, 1/2). It has 48% of its kinetic energy on Mg, 28% on Ag and 18% on O. Mg moves furthest. So the crystal would probably distort at 0 K, unless zero-point motion prevents it. Heat can make such a structure stable, which harmonic phonons can't show."]}, "run_times": {"this_property": ["Our DFT code, r²SCAN single point (28 atoms, 64 k-points): 27 s on 4 vCPUs (AMD EPYC).", "Our DFT code, r²SCAN single point, 112 runs: from 17 s (28 atoms, 64 k-points) to 2.1 min (56 atoms, 32 k-points) on 16 vCPUs (AMD EPYC), summing to 88 min.", "Our DFT code, r²SCAN DFPT permittivity and Born charges with their ground state (28 atoms, 48 k-points, further k-points of its own for the field's response): 31 s on 16 vCPUs (AMD EPYC).", "phonopy, phonon spectrum and thermal properties from given force constants (28 atoms): 5 s on 4 vCPUs (AMD EPYC).", "phonopy, phonon density of states from given force constants (28 atoms): 2 s on 4 vCPUs (AMD EPYC).", "Together these used 24 vCPU-hours."]}}